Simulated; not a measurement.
{"formula": "Hf2N2Se", "space_group": "P-3m1", "property": "orbital make-up of the electronic states", "method": {"name": "r²SCAN, with Löwdin's projections of the states", "program": "our DFT code", "known_error": "In our tests on 61 crystals, our DFT code and VASP agreed within 0.05 eV on a centre and 1 point on a share nine times in ten, but another choice of orbitals often changes a share by 10 to 60% of itself, and typically moves a centre by 0.1 eV, or by 0.3 for an early metal's d and 0.7 for a metal's p."}, "notes": ["Our DFT code projects the states on free atoms' orbitals, made orthogonal by Löwdin's method, and our own script averages over energy, so counts and shares are approximate.", "A shell's centre is the mean energy of the middle 80% of its filled states, over all its element's atoms, and its marks are the means around their 10% and 90% points. Its count includes its share of the bonds, so a formally empty shell has one too.", "What a shell has below the lowest energy that is counted, as in the 2s bands of N, O and F, is left out, so its count can be short.", "Energies are from the valence-band top, and states are counted down to −12 eV. A shell may have gaps between its marks, so its centre is a mean and needn't be a level. Weight in a distant band can pull a mark far out, and the centre too.", "The shares of the highest filled and the lowest empty state are means over any states that are degenerate with them. Those within 0.3 eV can differ, since a flatter band nearby can outweigh that state.", "The rest of the states lies in shells that aren't named, such as most elements' outer s, or in no orbital, as between the atoms. Most metals' empty p shells aren't projected on, so their neighbours' counts and shares take in part of that weight.", "These states are calculated without spin–orbit coupling, which would split Hf 5d and Se 4p."], "caution": "The crystal's structure or ground state is in some doubt; see the notes after the results.", "values": {"filled_shells": {"Hf 5d": {"electrons_per_atom": 2.0, "centre_eV": -3.91, "lower_mark_eV": -5.6, "upper_mark_eV": -1.8}, "N 2p": {"electrons_per_atom": 4.1, "centre_eV": -3.54, "lower_mark_eV": -5.4, "upper_mark_eV": -1.5}, "Se 4p": {"electrons_per_atom": 4.7, "centre_eV": -2.81, "lower_mark_eV": -5.2, "upper_mark_eV": -1.0}}, "shares_within_0.3_eV_of_the_valence_band_top_percent": {"Se 4p": 63, "N 2p": 29, "Hf 5d": 5, "the rest": 2}, "shares_within_0.3_eV_of_the_conduction_band_bottom_percent": {"Hf 5d": 87, "N 2p": 7, "Se 4p": 1, "the rest": 5}, "shares_of_the_highest_filled_state_percent": {"N 2p": 68, "Se 4p": 28, "Hf 5d": 1, "the rest": 2}, "shares_of_the_lowest_empty_state_percent": {"Hf 5d": 89, "N 2p": 5, "the rest": 6}}, "structure": {"cell": {"a": 3.611, "c": 6.631}, "sites": [["Hf", "2d", "1/3", "2/3", 0.3049], ["N", "2d", "1/3", "2/3", 0.6308], ["Se", "1a", 0, 0, 0]], "relaxed_in": "r²SCAN", "starting_structure": "a calculated one from the Materials Project"}, "ground_state": {"method": "r²SCAN", "program": "our DFT code", "energy_above_hull_meV_per_atom": 14, "magnetic_order": "none"}, "notes_on_the_results": {"notes": ["The remaining notes are on the crystal's structure and ground state.", "The crystal lies 14 meV per atom above another structure of this formula, one built by analogy with a form of Zr₂N₂Se, in space group P6_3/mmc.", "At its size, the gap in r²SCAN is typically 20 to 40% too narrow, by our tests, and can be under half the real one."]}, "run_times": {"this_property": ["Our DFT code, r²SCAN single point with density of states (5 atoms, 405 k-points, 2,916-point k-mesh for the density of states): 19 s on 4 vCPUs (AMD EPYC)."]}}